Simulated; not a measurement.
{"formula": "InWO2", "space_group": "C2/m", "property": "band gap", "method": {"name": "HSE06, without phonons or spin–orbit coupling", "program": "dft", "known_error": "In our tests HSE06 left no gap in two magnets that are measured to have one of about 1 eV or more."}, "notes": ["The calculation keeps the crystal's symmetry, so it could miss a gap that needs orbitals or charges to order, or atoms to pair.", "Spin–orbit coupling, which is left out, can open a gap in a partly filled 4d or 5d shell.", "An atomic sphere holds only a third to three quarters of a 4d or 5d ion's spin.", "The remaining notes are on the crystal's structure and ground state.", "The magnetic orders were compared without spin–orbit coupling, which is strong on W, and can change which is lowest.", "r²SCAN+U can choose the wrong magnetic order, or give one to a crystal that really has none."], "caution": "The crystal's structure or ground state is in some doubt; see the notes after the results.", "structure": {"cell": {"a": 5.269, "b": 3.319, "c": 6.947, "beta": 103.09}, "sites": [["In", "2a", 0, 0, 0], ["W", "2d", 0, 0.5, 0.5], ["O", "4i", 0.1034, 0, 0.3409]], "relaxed_in": "r²SCAN+U (U = 3 eV on W)", "starting_structure": "a calculated one from the Alexandria database"}, "values": {"band_gap_eV": 0.0, "sizes_of_the_largest_moments_within_atomic_spheres_μB": {"W": 1.27}}, "ground_state": {"method": "r²SCAN+U", "program": "dft", "energy_above_hull_meV_per_atom": 268, "band_gap_eV": 0.0, "band_gap_with_spin_orbit_eV": 0.0, "magnetic_order": "antiferromagnetic"}, "notes_on_the_results": {"notes": ["The remaining notes are on the crystal's structure and ground state.", "The crystal's relaxation began in space group R-3m with 4 atoms in the primitive cell, and didn't keep that symmetry.", "The lowest calculated mixture of competing phases rests on the fitted energy of W, with which that metal's compounds are usually off by 0.1 eV for each of its atoms, and seldom by over 0.3. Alloys and other metal-rich compounds of W are left out in r²SCAN+U, and one of them might lower the mixture.", "Against the structure on which the magnetic orders were first compared, the lowest one's relaxation strains the crystal by up to 7.5% and shifts atoms by up to 0.12 Å.", "The crystal comes out as a metal with its U, which suits insulators: a U favours moments, and an order of charges or orbitals that would open a gap can be missed.", "A U works against bonds between atoms of Mo or W, and favours moments in their place: in our tests with r²SCAN, it removed the pairs of MoO₂'s measured structure, and took the real La₂Mo₂O₇ from 9 to 67 meV per atom above the hull. Here such atoms have moments and lie near enough to bond, so those moments, the structure and any gap may be false, and the crystal may seem more stable than it is."]}, "run_times": {"this_property": ["HSE06 single point with band energies, with its SCF unconverged (8 atoms, 120 k-points, bands at 8 k-points, spin-polarised): 53 s on 16 vCPUs (AMD EPYC).", "HSE06 single point with band energies (8 atoms, 120 k-points, bands at 8 k-points, spin-polarised): 9.0 min on 16 vCPUs (AMD EPYC).", "PBEsol+U single point, 2 runs (8 atoms, 30 k-points, spin-polarised): 5 to 7 s each on 4 vCPUs (AMD EPYC).", "PBEsol+U search for the lowest filling of the orbitals (8 atoms, 30 k-points, spin-polarised, light settings): 4 s on 4 vCPUs (AMD EPYC).", "HSE06 single point (8 atoms, 120 k-points, spin-polarised): 87 s on 16 vCPUs (AMD EPYC).", "Together these used 3.0 vCPU-hours."]}}